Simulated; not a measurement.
{"formula": "Mo2Al13", "space_group": "P-1", "property": "plasma frequency and Fermi velocity", "method": {"name": "r²SCAN", "program": "The DFT code and BoltzTraP2 26.3.1", "known_error": "In our tests on 28 metals, its plasma frequencies missed the measured ones by 13% in the median and were mostly too high, most of all in the magnets Fe and FeSn, at 1.7 and 2.6 times the measured."}, "notes": ["BoltzTraP2 interpolated the bands from 3602 irreducible k-points. The sums over the Fermi surface are at 300 K, without spin–orbit coupling. The plasma frequency is Drude's, unscreened. All electrons are taken to have one mean free path λ, which isn't calculated. Correlations that make electrons heavier are left out."], "structure": {"cell": {"a": 5.372, "b": 7.089, "c": 7.207, "alpha": 118.79, "beta": 92.42, "gamma": 94.32}, "sites": [["Mo", "2i", 0.2441, 0.8281, 0.652], ["Al", "1a", 0, 0, 0], ["Al", "2i", 0.073, 0.8771, 0.3095], ["Al", "2i", 0.0816, 0.4879, 0.6798], ["Al", "2i", 0.2502, 0.4667, 0.0263], ["Al", "2i", 0.3327, 0.3449, 0.3405], ["Al", "2i", 0.435, 0.8348, 0.0204], ["Al", "2i", 0.433, 0.1936, 0.6331]], "relaxed_in": "r²SCAN", "starting_structure": "a calculated one from the Alexandria database"}, "values": {"plasma_frequency_eV": 3.43, "rms_fermi_velocity_1e5_m_per_s": 5.52, "resistivity_times_mean_free_path_1e-16_ohm_m2": 25.4, "lowest_plasma_frequency_eV": 2.48, "highest_plasma_frequency_eV": 4.48, "resistivity_times_mean_free_path_along_best_axis_1e-16_ohm_m2": 16.6, "resistivity_times_mean_free_path_along_worst_axis_1e-16_ohm_m2": 42.7}, "ground_state": {"method": "r²SCAN", "program": "dft", "energy_above_hull_meV_per_atom": 118, "magnetic_order": "none"}, "notes_on_the_results": {"notes": ["The plasma frequency is 4.48 eV at 24° from [1−1−1], 3.02 at 24° from the normal to the ab plane and 2.48 at 16° from b, with a root mean square of 3.43. On their own k-mesh, these sums have 0.24 states per eV and atom at the Fermi level.", "The resistivity times λ is 16.6 × 10⁻¹⁶ Ω m² at 22° from [1−1−1], 28.9 at 20° from [111] and 42.7 at 18° from b, with a harmonic mean of 25.4."]}, "run_times": {"this_property": ["r²SCAN single point with band energies, 8 runs (15 atoms, 210 k-points): from 10 s (bands at 434 k-points) to 79 s (bands at 1,801 k-points) on 16 vCPUs, summing to 4.1 min.", "BoltzTraP2, band interpolation and Boltzmann transport, 3 runs (15 atoms, 5 bands): from 3 s (190 irreducible k-points) to 8 s (1,288 irreducible k-points) on 4 vCPUs (Intel Xeon), summing to 16 s.", "BoltzTraP2, band interpolation and Boltzmann transport (15 atoms, 5 bands, 3,602 irreducible k-points): 36 s on 32 vCPUs (AMD EPYC).", "Together these used 86 vCPU-minutes."]}}